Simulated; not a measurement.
{"formula": "Ti3Cu2Al", "space_group": "P4/mmm", "property": "relaxed structure and formation energy", "method": {"name": "r²SCAN", "program": "dft", "known_error": "On alloys and other crystals with few anions or none in our tests, it missed measured formation enthalpies by 0.05 eV per atom and volumes by 1.5% on average. Its competing phases and elements may have used any of our builds. Put on one zero, their energies agreed within 0.13 meV per atom in nine of ten, but about one magnetic run in fifty ended in another state."}, "notes": ["A learned potential took the relaxation's first steps, and DFT finished it. No distortion of lower symmetry was looked for, except any that an order of spins or orbitals brings, so the crystal may be unstable against one.", "The hull is built from a list of measured and predicted phases of these elements, in the same method. Most of those were relaxed by a learned potential and then loosely by DFT, which in a few left the potential's cell as it was.", "In our tests the cohesive energies of 22 transition metals missed by 0.4 eV per atom on average, and a compound carries its elements' errors in proportion.", "The states at the Fermi level are averaged over about 0.1 eV.", "A label such as Ti1 counts that element's sites, in the structure's order.", "The formation energy is relative to ω-Ti (lower in r²SCAN than its usual form), fcc Cu and fcc Al.", "Our list of phases has no other structure of this formula, so none was compared.", "r²SCAN can give a metal moments that are too large, or that the real one lacks, and can choose the wrong order."], "caution": "Some of these results are doubtful; see the notes after them.", "values": {"formation_energy_eV_per_atom": -0.204, "energy_above_hull_meV_per_atom": 59, "cohesive_energy_eV_per_atom": 4.44, "band_gap_eV": 0.0, "states_at_fermi_level_per_eV_per_atom": 0.64, "unenhanced_sommerfeld_coefficient_mJ_per_K2_per_mol_of_atoms": 1.5, "density_g_per_cm3": 5.54, "volume_Å3_per_atom": 14.87, "magnetic_order": "ferrimagnetic", "kind_of_order_is_decided_in_this_method": false, "net_moment_μB_per_formula_unit": 0.81, "dimensions_of_bonding": 3, "is_polar": false, "nearest_neighbours_Å": {"Ti–Cu": 2.7, "Al–Al": 2.79}, "neighbours": {"Ti1": "8 Cu at 2.70 Å and 4 Ti at 2.79 Å [cuboctahedron]", "Ti2": "4 Cu at 2.70 Å, 4 Ti at 2.79 Å and 4 Al at 2.85 Å [cuboctahedron]", "Cu": "8 Ti at 2.70 Å and 4 Cu at 2.79 Å [cuboctahedron]", "Al": "4 Al at 2.79 Å and 8 Ti at 2.85 Å [cuboctahedron]"}, "shortest_distances_of_other_pairs_Å": {"Cu–Al": 3.89}, "lowest_mixture_of_other_formulas": [{"formula": "TiCu", "space_group": "P4/nmm", "share_of_atoms": 0.444, "formation_energy_eV_per_atom": -0.143, "structure_is_from": "the Materials Project"}, {"formula": "TiCuAl", "space_group": "Cmcm", "share_of_atoms": 0.333, "formation_energy_eV_per_atom": -0.401, "structure_is_from": "our own calculations"}, {"formula": "Ti3Al", "space_group": "P6_3/mmc", "share_of_atoms": 0.222, "formation_energy_eV_per_atom": -0.296, "structure_is_from": "the Materials Project"}], "energy_above_that_mixture_meV_per_atom": 59}, "structure": {"cell": {"a": 2.791, "c": 11.452}, "sites": [["Ti", "1a", 0, 0, 0], ["Ti", "2g", 0, 0, 0.3207], ["Cu", "2h", 0.5, 0.5, 0.1603], ["Al", "1d", 0.5, 0.5, 0.5]], "relaxed_in": "r²SCAN", "before_relaxation": {"source": "a calculated one from the Alexandria database", "space_group": "P4/mmm", "cell": {"a": 2.81, "c": 11.375}, "sites": [["Ti", "1a", 0, 0, 0], ["Ti", "2g", 0, 0, 0.3248], ["Cu", "2h", 0.5, 0.5, 0.1618], ["Al", "1d", 0.5, 0.5, 0.5]]}}, "notes_on_the_results": {"notes": ["The magnetic order is undecided, since the lowest states are too close to rank with confidence."]}, "run_times": {"relaxation_and_ground_state": ["The learned potential PET-MAD, first guess at the structure, which DFT may not use (6 atoms): 8 s on 4 vCPUs (AMD EPYC).", "r²SCAN single point, 15 runs: from 8 s (6 atoms, 98 k-points, spin-polarised) to 40 s (12 atoms, 200 k-points, spin-polarised, light settings) on 4 vCPUs (Intel Xeon), summing to 6.2 min.", "r²SCAN single point, 6 runs (spin-polarised): from 15 s (6 atoms, 2,048 k-points) to 1.9 min (24 atoms, 512 k-points) on 16 vCPUs (Intel Xeon), summing to 4.6 min.", "r²SCAN relaxation, 7 runs (spin-polarised): from 18 s (6 atoms, 972 k-points, 4 steps) to 3.8 min (24 atoms, 512 k-points, 5 steps) on 16 vCPUs (Intel Xeon), summing to 8.1 min.", "r²SCAN single point, 4 runs (12 atoms, spin-polarised, light settings): from 2.2 min (200 k-points) to 4.8 min (196 k-points) on 4 vCPUs (Intel Xeon), summing to 14 min.", "r²SCAN single point with band energies (6 atoms, 2,048 k-points, bands at 241 k-points, spin-polarised): 20 s on 16 vCPUs (Intel Xeon).", "Together these used 4.8 vCPU-hours."]}}